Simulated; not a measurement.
{"formula": "KCoScBr6", "space_group": "C2", "property": "refractive index and optical absorption", "method": {"name": "r²SCAN+U+rVV10 by independent particles, moved to HSE06's gap, without excitons, local fields, phonons or spin–orbit coupling", "program": "dft", "known_error": "We have no test on magnets, and in our tests on 54 other crystals with direct gaps over 1.2 eV, it missed the refractive index measured below the gap by 3% on average."}, "notes": ["In a magnet one shift for all transitions is crude, and those within an ion's own shell, which colour many such crystals, are missing.", "The onsets share the error of HSE06's gap. In our tests on 44 magnetic insulators of 3d metals, HSE06 missed the measured gap, mostly an edge of absorption, by 0.7 eV on average, and was usually too wide.", "The remaining notes are on the crystal's structure and ground state.", "The crystal's structure is within 0.1 Å of space group P312.", "In our tests on five chlorides and bromides, the gap in r²SCAN with a U was up to 1.5 eV too narrow.", "r²SCAN+U+rVV10 can choose the wrong magnetic order, or give one to a crystal that really has none.", "With a U, an order of the d orbitals can distort a crystal far more than it really does."], "caution": "The crystal's structure or ground state is in some doubt; see the notes after the results.", "values": {"refractive_index_at_long_wavelengths": 1.85, "electronic_permittivity": 3.44, "refractive_index_at_589_nm": 1.91, "refractive_index_at_589_nm_by_polarisation": {"along c": 1.88, "along b": 1.92, "along a": 1.92}, "birefringence_at_long_wavelengths": 0.037, "birefringence_at_589_nm": 0.047, "abbe_number": 23, "onset_of_direct_absorption_at_1_per_μm_eV": 3.96, "onset_above_band_gap_eV": 0.07, "onset_of_direct_absorption_at_10_per_μm_eV": 4.63, "direct_absorption_at_589_nm_per_μm": 0, "efficiency_of_an_ideal_solar_cell_0.5_μm_thick_by_direct_absorption_percent": 0.0}, "structure": {"cell": {"a": 6.771, "b": 11.768, "c": 7.027, "beta": 90.19}, "sites": [["K", "2a", 0, 0, 0], ["Co", "2b", 0, 0.6665, 0.5], ["Sc", "2b", 0, 0.3336, 0.5], ["Br", "4c", 0.1259, 0.5023, 0.7177], ["Br", "4c", 0.1805, 0.8145, 0.714], ["Br", "4c", 0.1884, 0.1838, 0.7156]], "relaxed_in": "r²SCAN+U+rVV10 (U = 2.3 eV on Co)", "starting_structure": "a calculated one from the Alexandria database"}, "ground_state": {"method": "r²SCAN+U+rVV10", "program": "dft", "energy_above_hull_meV_per_atom": 27, "magnetic_order": "antiferromagnetic", "kind_of_order_is_decided_in_this_method": false}, "notes_on_the_results": {"notes": ["Every transition is moved up by 0.95 eV, which makes the least direct gap 3.95 eV, as in HSE06. The band gap in HSE06 is 3.90 eV, and without phonons nothing is absorbed between the two.", "The transition across r²SCAN+U+rVV10's least direct gap is weak: its Kane energy 2|p|²/m is 0.02 eV, as a mean over polarisations. The first transition at that point whose mean Kane energy is 1 eV or more lies 0.89 eV higher.", "Some polarisation reaches 1 per μm at 3.95 eV, and at 4.36 eV all of them do, a spread of 0.41 eV. The first polarisation lies at 11° from a and the last nearly perpendicular to the ab plane, 75° apart. In between, the strongest absorption falls back to 1.8 per μm, at 4.13 eV.", "Up to 11 eV, the mean ε₂, smoothed by 0.1 eV, has peaks of 3.3 at 5.2 eV, 3.2 at 6.9 eV, 3.3 at 8.6 eV and 4.1 at 9.8 eV.", "The remaining notes are on the crystal's structure and ground state.", "The crystal's relaxation began in space group P312 with 9 atoms in the primitive cell, and didn't keep that symmetry.", "The magnetic order is undecided, since the lowest states are too close to rank with confidence.", "The gap depends on the order: in r²SCAN+U+rVV10 and on the same k-points, another state, with a net moment of 3.0 μB per formula unit, has a gap that is 0.07 eV narrower."]}, "run_times": {"this_property": ["HSE06 single point with band energies (18 atoms, 18 k-points, bands at 9 k-points, spin-polarised): 2.6 min on 32 vCPUs (Intel Xeon).", "r²SCAN+U+rVV10 single point with independent-particle optics (18 atoms, 90 k-points, 197 bands, k·p interpolation between the k-points, spin-polarised): 6.8 min on 16 vCPUs (Intel Xeon).", "r²SCAN+U+rVV10 single point with independent-particle optics (18 atoms, 90 k-points, 1 k-point for the optics, 61 empty bands, spin-polarised): 3.0 min on 16 vCPUs (Intel Xeon).", "Together these used 4.0 vCPU-hours."]}}